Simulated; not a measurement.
{"formula": "KPrTe2", "space_group": "R-3m", "property": "Seebeck coefficient against doping and temperature", "of": {"carriers": "electrons"}, "method": {"name": "Boltzmann equation at a constant relaxation time, on HSE06's bands without spin–orbit coupling, as our own script fitted them to its levels and r²SCAN's", "program": "Our DFT code and BoltzTraP2 26.3.1", "known_error": "In our only tests with gaps over 1 eV in r²SCAN, on three oxides and TiCoSb, whose gaps reach 2.2 eV, it fell short of all 14 measured coefficients, typically by a third. Those tests were with spin–orbit coupling. Our checks add no k-points between the lines that a note describes, so a value can occasionally be off by several times what they show, above all where many bands cross near an edge, as in a supercell."}, "notes": ["Each mass is that of one parabolic band with as many electrons and the same conductivity or Seebeck coefficient.", "The values without an axis are for grains of all orientations side by side.", "While one sign of carrier conducts, the coefficient depends on how the relaxation time changes with energy, and not on its length. The second set of values has scattering in proportion to the density of states, which in doped crystals missed measurements by more, nearly always falling short, and sometimes had the wrong sign.", "The highest power factor is sought among the dopings of 10¹⁷ to 10²¹ per cm³ that give the coefficient the carriers' own sign, and leave the Fermi level within 0.5 eV of the gap.", "Doping only moves the Fermi level in the static crystal's bands, which is crude at 10²¹ per cm³. Phonon drag and polarons are left out, and whether the crystal can be so doped or so heated isn't calculated.", "The remaining notes are on the crystal's structure and ground state.", "Pr is calculated as trivalent, with its 4f electrons held in the core, so their moment and levels are left out. Its PAW file is pslibrary's, regenerated with an added f projector that was set by agreement with VASP.", "The gap in r²SCAN+rVV10 is typically 20 to 30% too narrow, by our tests.", "With spin–orbit coupling a gap in r²SCAN+rVV10 is usually too narrow, so it needn't be nearer the real one than the gap without.", "The ground state's values with spin–orbit coupling are our DFT code's without it, plus the changes that VASP finds in r²SCAN, since our DFT code can't add it with our PAW files that hold 4f electrons in the core."], "caution": "Some of these results are doubtful; see the notes after them.", "structure": {"cell": {"a": 4.615, "c": 24.342}, "sites": [["K", "3a", 0, 0, 0], ["Pr", "3b", 0, 0, 0.5], ["Te", "6c", 0, 0, 0.2401]], "relaxed_in": "r²SCAN+rVV10", "starting_structure": "a measured one from the Crystallography Open Database"}, "values": {"net_doping_per_cm3": [1e+18, 1e+19, 1e+20, 1e+21], "seebeck_coefficient_microvolt_per_K": {"300 K": [-520, -324, -144, -40], "600 K": [-613, -416, -225, -79], "900 K": [-669, -471, -277, -112]}, "seebeck_coefficient_with_scattering_by_density_of_states_microvolt_per_K": {"300 K": [-473, -278, -105, -16], "600 K": [-560, -363, -174, -38], "900 K": [-612, -414, -221, -64]}, "seebeck_coefficient_by_axis_microvolt_per_K": {"a": {"300 K": [-521, -325, -146, -43], "600 K": [-616, -418, -228, -84], "900 K": [-674, -476, -282, -118]}, "c": {"300 K": [-517, -320, -140, -29], "600 K": [-603, -405, -213, -54], "900 K": [-648, -450, -254, -76]}}, "conductivity_over_relaxation_time_1e18_per_ohm_m_s": {"300 K": [0.061, 0.6, 5.9, 50], "600 K": [0.057, 0.57, 5.6, 49], "900 K": [0.054, 0.54, 5.3, 47]}, "conductivity_over_relaxation_time_by_axis_1e18_per_ohm_m_s": {"a": {"300 K": [0.07, 0.7, 6.9, 61], "600 K": [0.067, 0.67, 6.6, 61], "900 K": [0.064, 0.64, 6.4, 59]}, "c": {"300 K": [0.041, 0.41, 3.9, 28], "600 K": [0.037, 0.37, 3.6, 26], "900 K": [0.032, 0.32, 3.1, 23]}}, "undoped_seebeck_coefficient_microvolt_per_K": {"900 K": -202}, "undoped_seebeck_coefficient_with_scattering_by_density_of_states_microvolt_per_K": {"900 K": -116}, "undoped_seebeck_coefficient_by_axis_microvolt_per_K": {"a": {"900 K": -118}, "c": {"900 K": -690}}, "undoped_conductivity_over_relaxation_time_1e18_per_ohm_m_s": {"900 K": 0.0001}, "undoped_conductivity_over_relaxation_time_by_axis_1e18_per_ohm_m_s": {"a": {"900 K": 0.00013}, "c": {"900 K": 4.4e-05}}, "undoped_carriers_of_each_sign_per_cm3": {"900 K": 1100000000000000.0}, "fermi_level_above_the_conduction_band_bottom_eV": {"300 K": [-0.09, -0.03, 0.05, 0.26], "600 K": [-0.24, -0.12, 0.01, 0.25], "900 K": [-0.41, -0.23, -0.04, 0.23]}, "conductivity_mass_in_electron_masses": {"300 K": [0.47, 0.47, 0.48, 0.56], "600 K": [0.49, 0.49, 0.5, 0.58], "900 K": [0.52, 0.53, 0.53, 0.6]}, "seebeck_mass_in_electron_masses": {"300 K": [1.2, 1.2, 1.2, 1.4], "600 K": [1.3, 1.3, 1.3, 1.4], "900 K": [1.3, 1.3, 1.3, 1.4]}, "highest_power_factor_over_relaxation_time_1e10_W_per_m_K2_s": {"300 K": 12, "600 K": 34, "900 K": 60}, "doping_at_that_power_factor_per_cm3": {"300 K": 1e+20, "600 K": 4e+20, "900 K": 6e+20}, "seebeck_coefficient_at_that_power_factor_microvolt_per_K": {"300 K": -132, "600 K": -132, "900 K": -139}, "gap_of_these_bands_eV": 1.87}, "ground_state": {"method": "r²SCAN+rVV10", "program": "our DFT code", "energy_above_hull_meV_per_atom": 0, "magnetic_order_without_4f_moments": "none"}, "notes_on_the_results": {"notes": ["The bands are r²SCAN's, corrected by a fit to HSE06's own levels at 56 k-points. Near the edges the fit misses a point that is left out of it by about 1 meV, on average.", "The bands have a gap of 1.87 eV, against a gap of 1.54 eV in r²SCAN. The 4f electrons of Pr are held in the core. That leaves out their moments, which would scatter the carriers, and their levels, which may lie in the gap and trap them.", "Within 0.3 eV of their bottom, the conduction bands have minima at the zone-boundary point k = (0, 0.5, 1) (3 valleys). Here k is in the reciprocal axes of the conventional cell. Valleys with a barrier of under 15 meV between them count as one. Where two bands cross, the interpolation can make the crossing look like a valley.", "These bands leave out spin–orbit coupling, which our DFT code can't give with the PAW files that we made to hold 4f in the core. It would change the coefficient wherever it splits or moves a band's edge. In VASP's r²SCAN, the bands have a gap of 1.26 eV with it, and a gap of 1.55 eV without.", "The sums count the calculated bands' states within 1.2 eV of the band edges, with BoltzTraP2's limit on the Fermi function's argument (fd._FD_XMAX) set to 60. For the second set, our script finds the mean squared velocity at each energy in bins of 0.005 meV, on up to eight randomly shifted k-meshes.", "BoltzTraP2 interpolated the bands from 524 k-points that symmetry leaves distinct, and misses further points near the edges by about 2 meV. The crystal's lattice planes lie up to 8.1 Å apart, so each k-point near a band edge was put on a line of 16 across the zone, at right angles to those planes. As a check, the sums were repeated with lines of half as many, and with a Fourier series that is smoother from one line to the next, each time with other random shifts. That changes the given tables of Seebeck coefficients and conductivities by 1% or less, with a coefficient's size taken as at least 86 μV/K and at most 500.", "The undoped values hang on the gap, and the coefficient above all on the assumption that electrons and holes have the same relaxation time. At 900 K they hold only for a perfect crystal, since a real one's defects can outnumber so few carriers. At 300 and 600 K so few carriers cross the gap that they aren't given.", "The remaining notes are on the crystal's structure and ground state.", "Learned potentials relaxed some other structures of this formula and put them higher, and DFT didn't calculate them, so one may still be lower.", "The ground state's band edges weren't searched for again with spin–orbit coupling, so its gap with that may be too wide."]}, "run_times": {"this_property": ["Our DFT code, r²SCAN single point, 2 runs (4 atoms): 5 s (256 k-points) and 9 s (64 k-points) on 4 vCPUs (Intel Xeon).", "Our DFT code, r²SCAN single point with band energies, 7 runs (4 atoms, 64 k-points): from 3 s (bands at 10 k-points) to 13 s (bands at 48 k-points) on 4 vCPUs, summing to 51 s.", "Gaussian-process model of a hybrid's correction to the bands, 3 runs: 1 s each on 4 vCPUs (AMD EPYC), summing to 3 s.", "Our DFT code, HSE06 single point with band energies, 2 runs (4 atoms, 32 k-points, light settings): 74 s (bands at 20 k-points) and 6.8 min (bands at 28 k-points) on 16 vCPUs (Intel Xeon).", "Our DFT code, r²SCAN single point with band energies, 2 runs (4 atoms, 64 k-points): 6 s (bands at 158 k-points) and 6 s (bands at 157 k-points) on 16 vCPUs (Intel Xeon).", "BoltzTraP2, band interpolation and Boltzmann transport, 3 runs (4 atoms, 6 bands): from 12 s (428 irreducible k-points) to 16 s (524 irreducible k-points) on 4 vCPUs (AMD EPYC), summing to 42 s.", "BoltzTraP2, band interpolation and search for valleys (4 atoms, 6 bands, 215 irreducible k-points): 3 s on 4 vCPUs (AMD EPYC).", "Together these used 2.3 vCPU-hours."]}}